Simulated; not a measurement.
{"formula": "K2NaGaSb2", "space_group": "Ibam", "property": "band gap", "method": {"name": "HSE06, without phonons or spin–orbit coupling, but for the values that name the coupling", "program": "dft", "known_error": "In our tests on 150 semiconductors to which it gave 1 to 4 eV, HSE06 missed the measured gap by 0.3 eV on average, and was up to about 1 eV too narrow in ionic ones."}, "notes": ["HSE06's band edges were sought on its k-mesh, at points where the ground state's bands lie at or near their edges, and where its own levels pointed to a narrower gap. So a place that symmetry doesn't fix is usually taken from those bands, and is only rough.", "The change that spin–orbit coupling makes to the gap is from HSE06 made self-consistent with it.", "In our tests on 16 gaps under 4 eV, HSE06 with the coupling was 0.2 eV narrower than measured on average, and it can be 1 eV narrower in an ionic crystal.", "Coordinates of k are in the reciprocal axes of the conventional cell."], "values": {"band_gap_eV": 1.09, "gap_type": "indirect", "valence_top_at": "Γ", "conduction_bottom_at": "near k = (0, 1, 0.17)", "least_direct_gap_eV": 1.18, "least_direct_gap_at": "zone-boundary point k = (0, 1, 0)", "band_gap_with_spin_orbit_eV": 0.93, "least_direct_gap_with_spin_orbit_eV": 1.02}, "structure": {"cell": {"a": 7.013, "b": 15.556, "c": 7.021}, "sites": [["K", "8j", 0.2366, 0.1689, 0], ["Na", "4a", 0, 0, 0.25], ["Ga", "4b", 0.5, 0, 0.25], ["Sb", "8j", 0.2064, 0.4007, 0]], "relaxed_in": "r²SCAN+rVV10", "starting_structure": "a calculated one from the Open Quantum Materials Database"}, "ground_state": {"method": "r²SCAN+rVV10", "program": "dft", "energy_above_hull_meV_per_atom": 0, "band_gap_eV": 0.78, "band_gap_with_spin_orbit_eV": 0.65, "magnetic_order": "none"}, "run_times": {"this_property": ["HSE06 single point with band energies, 2 runs (12 atoms): 18 s (48 k-points, bands at 4 k-points) and 21 s (16 k-points, bands at 1 k-point) on 16 vCPUs.", "HSE06+SOC single point with band energies (12 atoms, 16 k-points, bands at 1 k-point): 37 s on 32 vCPUs (AMD EPYC).", "Together these used 30 vCPU-minutes."]}}